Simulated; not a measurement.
{"formula": "Ag5Zn5Ga2", "space_group": "C2/m", "property": "electric field gradients and quadrupole couplings", "method": {"name": "r²SCAN", "program": "dft", "known_error": "In our tests on 74 crystals, 83 quadrupole couplings of various elements lay typically 10% from the measured ones, and within 25% four times in five, though small ones can be far off."}, "notes": ["The gradients are for atoms at rest. Vzz is the tensor's principal value of largest size. A coupling is the size of eQVzz/h, for the isotope's tabulated quadrupole moment Q (Stone, IAEA, INDC(NDS)-0833, 2021). A site's number counts its element's sites in the structure's order."], "caution": "Some of these results are doubtful; see the notes after them.", "structure": {"cell": {"a": 12.135, "b": 3.924, "c": 8.924, "beta": 117.39}, "sites": [["Ag", "2a", 0, 0, 0], ["Ag", "4i", 0.158, 0, 0.4896], ["Ag", "4i", 0.2565, 0, 0.2442], ["Zn", "2d", 0, 0.5, 0.5], ["Zn", "4i", 0.3355, 0, -0.0009], ["Zn", "4i", 0.4128, 0, 0.7502], ["Ga", "4i", 0.085, 0, 0.7599]], "relaxed_in": "r²SCAN", "starting_structure": "a calculated one from the Alexandria database"}, "values": {"sites": {"Ag1": {"Vzz_1e21_V_per_m2": -2.46, "asymmetry": 0.08}, "Ag2": {"Vzz_1e21_V_per_m2": 1.05, "asymmetry": 0.23}, "Ag3": {"Vzz_1e21_V_per_m2": 1.07, "asymmetry": 0.44}, "Zn1": {"Vzz_1e21_V_per_m2": -2.06, "asymmetry": 0.34, "isotope": "67Zn", "quadrupole_coupling_size_MHz": 6.09, "highest_NQR_line_MHz": 1.79}, "Zn2": {"Vzz_1e21_V_per_m2": 0.78, "asymmetry": 0.82, "isotope": "67Zn", "quadrupole_coupling_size_MHz": 2.31, "highest_NQR_line_MHz": 0.628}, "Zn3": {"Vzz_1e21_V_per_m2": 0.8, "asymmetry": 0.61, "isotope": "67Zn", "quadrupole_coupling_size_MHz": 2.35, "highest_NQR_line_MHz": 0.662}, "Ga": {"Vzz_1e21_V_per_m2": 1.17, "asymmetry": 0.89, "Vzz_axis": "at 49° to its shortest bond (to Zn)", "isotope": "69Ga", "quadrupole_coupling_size_MHz": 4.85, "highest_NQR_line_MHz": 2.73}}}, "ground_state": {"method": "r²SCAN", "program": "dft", "energy_above_hull_meV_per_atom": 55, "magnetic_order": "none"}, "notes_on_the_results": {"notes": ["At Ga, a coarser mesh of k-points changes the gradient by 11%.", "By Löwdin's projections, Ga's p orbital along the axis of Vzz holds 1.06 electrons, and the two across it 1.09 each on average. These counts move charge from anions to cations, so they compare only between sites with like neighbours, and to about 0.03 electron. In our tests an imbalance of under 0.2 electron followed the gradient poorly.", "At Ag1, Ag2, Ag3, Zn1, Zn2 and Zn3, a coarser mesh of k-points may change the gradient by up to a quarter, or by 0.04 × 10²¹ V/m² where it is small.", "Where the asymmetry is near 1, Vzz's sign and axis say little."]}, "run_times": {"this_property": ["r²SCAN single point with electric field gradients, 2 runs (12 atoms): 22 s (525 k-points) and 34 s (1,080 k-points) on 16 vCPUs.", "r²SCAN single point (12 atoms, 525 k-points): 29 s on 16 vCPUs (AMD EPYC).", "Together these used 23 vCPU-minutes."]}}